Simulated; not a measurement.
{"formula": "ZnSO4", "space_group": "Pmn2_1", "property": "refractive index and optical absorption", "method": {"name": "r²SCAN by independent particles, moved to HSE06's gap, without excitons, local fields, phonons or spin–orbit coupling", "program": "dft", "known_error": "In our tests on 54 crystals with direct gaps over 1.2 eV, it missed the refractive index measured below the gap by 3% on average, while Abbe numbers were about a quarter too high, and absorption near the edge was often only half the measured."}, "notes": ["The onsets share the error of HSE06's gap. In our tests on 19 crystals other than halides to which it gave over 6 eV, HSE06 missed the measured gap, mostly an edge of absorption, by 0.65 eV on average, and was usually too narrow.", "The remaining notes are on the crystal's structure and ground state.", "The gap in r²SCAN is typically 20 to 30% too narrow, by our tests."], "values": {"refractive_index_at_long_wavelengths": 1.71, "electronic_permittivity": 2.93, "refractive_index_at_589_nm": 1.73, "refractive_index_at_589_nm_by_polarisation": {"along a": 1.71, "along b": 1.73, "along c": 1.74}, "birefringence_at_long_wavelengths": 0.022, "birefringence_at_589_nm": 0.022, "abbe_number": 76, "onset_of_direct_absorption_at_1_per_μm_eV": 7.46, "onset_above_band_gap_eV": 1.23, "onset_of_direct_absorption_at_10_per_μm_eV": 8.01, "direct_absorption_at_589_nm_per_μm": 0, "efficiency_of_an_ideal_solar_cell_0.5_μm_thick_by_direct_absorption_percent": 0.0}, "measured": ["Measured on ZnSO4 (Pnma): refractive index 1.658 (298 K).", "Measured on ZnSO4 (zincosite): refractive index 1.669 (at 589 nm, single value).", "Measured on ZnSO4 (zincosite): refractive index 1.669 (at 589 nm).", "Measured on ZnSO4 (zinkosite, Pnma): refractive index 1.669 (at 589 nm)."], "structure": {"cell": {"a": 5.879, "b": 4.7, "c": 4.638}, "sites": [["Zn", "2a", 0, 0.0885, 0], ["S", "2a", 0, 0.6669, 0.4381], ["O", "2a", 0, 0.3704, 0.3468], ["O", "2a", 0, 0.6953, 0.7517], ["O", "4b", 0.2001, 0.8216, 0.3093]], "relaxed_in": "r²SCAN", "starting_structure": "a calculated one from the Open Quantum Materials Database"}, "ground_state": {"method": "r²SCAN", "program": "dft", "energy_above_hull_meV_per_atom": 29, "magnetic_order": "none"}, "notes_on_the_results": {"notes": ["Every transition is moved up by 1.37 eV, which makes the least direct gap 6.38 eV, as in HSE06. The band gap in HSE06 is 6.23 eV, and without phonons nothing is absorbed between the two.", "The transition across r²SCAN's least direct gap, at Γ, is forbidden or nearly so: its Kane energy 2|p|²/m is under 0.01 eV. The first transition at that point whose mean Kane energy is 1 eV or more lies 1.51 eV higher.", "Direct absorption that is under 1 per μm, but can still matter in a thick piece, begins at the least direct gap of 6.38 eV.", "Some polarisation reaches 1 per μm at 7.22 eV, and at 7.59 eV all of them do, a spread of 0.38 eV. By axis, it is first reached at 7.44 eV along a, 7.22 eV along b and 7.59 eV along c.", "Up to 13 eV, the mean ε₂, smoothed by 0.1 eV, has peaks of 1.9 at 8.6 eV and 4.2 at 12.0 eV.", "The remaining notes are on the crystal's structure and ground state.", "The crystal lies 29 meV per atom above another structure of this formula, one built by analogy with a form of MgSO₄, in space group Cmcm.", "Another structure of this formula, a measured one (COD 9009831) in space group Pnma, lies 27 meV per atom below the crystal."]}, "run_times": {"this_property": ["HSE06 single point with band energies (12 atoms, 54 k-points, bands at 6 k-points): 13 s on 16 vCPUs (Intel Xeon).", "r²SCAN single point with independent-particle optics (12 atoms, 120 k-points, 60-point k-mesh for the optics, 73 bands, k·p interpolation between the k-points): 30 s on 4 vCPUs (Intel Xeon).", "r²SCAN single point with independent-particle optics (12 atoms, 120 k-points, 1 k-point for the optics, 21 empty bands): 17 s on 4 vCPUs (Intel Xeon).", "Together these used 6.6 vCPU-minutes."]}}